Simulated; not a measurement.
{"film": "amorphous InGaZnO₄ (cooled at 3 K/ps)", "defect": "one added H", "method": "Plane-wave PAW DFT in VASP 6.6.1, with the potentials In_d, Ga_d_GW, Zn, O and H, at 450 eV, in a periodic amorphous cell of about 72 metal atoms, made self-consistent at the one k-point (¼, ¼, ¼). Each run begins with a rough one in PBEsol, which in a charged cell gives a BRMIX warning, as it starts from neutral atoms. Every run is a single point at a structure that r²SCAN relaxed in our DFT code, in a cell that a learned potential had quenched. A defect's structure is a minimum from a search about one site. It needn't be the lowest there, nor its charge the stable one. The cell has one defect for about 100 O, and a uniform background cancels any charge. Its O are matched to the perfect film's by the least movement, which also names any vacant site, and a distance from the defect is from the nearest of that site and its H. The O K edge is the absorption of X-rays by one O's 1s electron, in the dipole approximation, as the mean of three polarisations. The cell is made self-consistent, without spin, with a whole 1s electron or half of one taken from that O and from the cell, in the meta-GGA r²SCAN or LAK. With that density held, the empty levels are found at four special k-points. A line's energy is its level, plus the cost in total energy of the whole hole in the same functional, plus one constant for each method, which puts crystalline ZnO's highest peak at 537.6 eV, the median of seven published spectra, which span 1.1 eV. Lines are Gaussians, 1 eV wide at half height, and there are no vibrations or excitations of a second electron. Everything is for 528 to 548 eV. The edge is where the cross-section first reaches 0.25 Mb, the mean energy is weighted by it, and a peak is a maximum that stands out by 3% of the highest. An initial-state shift is the depth of r²SCAN's 1s level with no hole, less the mean in the perfect cell. For that, the levels of the half of the atoms that lie furthest from the defect are aligned with the perfect cell's. The O is the hydroxyl's, or at a vacancy the one within 4 Å whose level the vacancy changes most, up or down. It's compared with the O at the same site of the perfect film. A film's spectrum would be the mean over all its O. The initial-state shifts aren't corrected for the charged defect's periodic images or background. In, Ga and Zn count as bonded to O within 2.65, 2.35 and 2.5 Å, and to H within 2.45, 2.2 and 2.25, and H to O within 1.3.", "film's_making": "The film is modelled by 8 cubic, periodic and stoichiometric cells of 168 atoms, with no surface and no hydrogen of their own. A learned potential cooled each from a melt, at 3 K/ps from 1,900 to 700 K, at no pressure. r²SCAN relaxed the cells to zero pressure, though a cube keeps a shear stress of about 1 GPa, and aged them: it put a vacancy (neutral, and +2) or a proton at each O, or a hydride beside each metal atom, relaxed, undid that and relaxed again, and kept any form that was over 0.04 eV lower with no O–O or metal–metal bond. A wider search can still find lower ones. A sputtered or ALD film isn't made so, and its structure may differ.", "known_errors": "At three sites in r²SCAN with a whole hole, a 3×3×3 mesh in place of the four k-points changed the cross-section by 1% on average, and moved the edge and peaks by at most 0.1 eV, though a faint peak can come or go. No larger cell was tried, and no second code has repeated a spectrum.", "lab_check": "Six measured peaks of crystalline β-Ga₂O₃, In₂O₃ and Mg(OH)₂ were compared with our nearest ones. On the scale that we had fixed beforehand, from the highest peaks of ZnO and MgO, r²SCAN's with a whole hole were 1.0 eV off on average, or 30% of the peaks' spacing, which misses our bar of 15%. That matched different peaks of MgO, so after seeing the spectra we set the scale here on ZnO alone. On it the miss is 0.5 eV (15%) with a whole hole in either functional, which is no fresh test. Half a hole does as well on the oxides, but gives no separate first peak in the hydroxide. The heights weren't checked, and we found no measured spectrum of a film like these or of a defect.", "series": "O K edges: added H atoms in amorphous InGaZnO₄ (cooled at 3 K/ps)", "cell": {"name": "cell 5, site 127", "atoms_with_no_defect": "In24 Ga24 Zn24 O96", "side_Å": 12.88, "film's_density_g/cm³": 5.88}, "charge": "+1", "hydrogen_is": "a hydroxyl", "atoms_within_4_Å_of_the_defect_or_described_below,_by_their_numbers_in_this_cell,_xyz_in_Å": "H 168: 0.00 0.00 0.00; O 157: 0.79 0.60 0.06; O 127: -1.44 -1.06 -0.13; Ga 35: 0.08 2.22 0.62; Ga 24: 2.13 0.05 -1.51; O 76: 1.39 -1.65 -1.52; O 114: -1.73 1.83 0.85; O 129: -0.64 -0.56 2.64; In 8: -0.75 -2.02 -1.83; In 17: -1.21 -2.45 1.38; In 18: 1.52 0.20 2.70; O 154: 1.29 1.22 -2.61; O 156: 0.49 1.99 2.43; Ga 28: -1.90 0.81 2.43; O 88: 2.33 -1.39 1.70; Zn 52: -3.25 -0.44 0.01; O 164: -1.30 -0.34 -3.06; O 119: 3.64 0.43 -0.62; Ga 39: 0.12 0.47 -3.77; O 134: -0.62 -3.76 -0.29; O 103: -3.38 -0.20 1.94; O 89: -3.50 1.05 -1.42; O 120: 0.08 3.96 0.11", "O": "atom 157", "is": "a hydroxyl's O", "neighbours_(and_how_many_O_each_metal_has)": "Ga at 1.85 Å (4 O), Ga at 2.14 Å (5 O); H at 0.992 Å", "from_the_defect_Å": 0.99, "in_the_perfect_film": "Ga at 1.79 Å (4 O), Ga at 1.84 Å (4 O), In at 2.23 Å (6 O)", "moved_from_there_Å": 0.47, "initial-state_shift_in_r²SCAN_eV": 0.79, "of_which_the_change_from_the_perfect_film_eV": 1.06, "absorption_in_the_perfect_film": {"cross-section_in_Mb_at_every_0.5_eV_from_528_eV": {"r²SCAN, whole hole": "0.00 0.00 0.00 0.00 0.00 0.01 0.03 0.11 0.27 0.43 0.53 0.65 0.76 0.77 0.79 0.81 0.72 0.63 0.65 0.74 0.91 0.98 0.87 0.78 0.71 0.65 0.61 0.61 0.58 0.52 0.44 0.36 0.32 0.31 0.32 0.34 0.35 0.33 0.30 0.27 0.28", "r²SCAN, half a hole": "0.00 0.00 0.00 0.00 0.00 0.02 0.06 0.13 0.23 0.29 0.42 0.65 0.80 0.79 0.79 0.79 0.74 0.68 0.68 0.76 0.91 1.03 1.05 1.01 0.95 0.90 0.88 0.82 0.74 0.66 0.56 0.46 0.41 0.41 0.41 0.43 0.43 0.39 0.34 0.33 0.33", "LAK, whole hole": "0.00 0.00 0.00 0.00 0.00 0.01 0.05 0.15 0.30 0.42 0.51 0.61 0.72 0.76 0.80 0.80 0.69 0.62 0.64 0.72 0.87 0.95 0.84 0.74 0.69 0.64 0.60 0.58 0.56 0.51 0.43 0.35 0.31 0.29 0.30 0.33 0.34 0.33 0.29 0.27 0.27"}, "peaks_in_eV_(and_Mb)": {"r²SCAN, whole hole": "535.4 (0.82), 538.4 (0.98), 546.1 (0.35)", "r²SCAN, half a hole": "534.1 (0.81), 538.9 (1.05), 545.7 (0.44)", "LAK, whole hole": "535.2 (0.81), 538.4 (0.95), 546.0 (0.34)"}, "edge_eV": {"r²SCAN, whole hole": 531.95, "r²SCAN, half a hole": 532.17, "LAK, whole hole": 531.84}, "mean_energy_eV": {"r²SCAN, whole hole": 538.82, "r²SCAN, half a hole": 539.26, "LAK, whole hole": 538.78}}, "absorption_with_the_defect": {"cross-section_in_Mb_at_every_0.5_eV_from_528_eV": {"r²SCAN, whole hole": "0.00 0.00 0.00 0.00 0.00 0.00 0.00 0.00 0.01 0.06 0.17 0.35 0.48 0.52 0.56 0.59 0.63 0.86 1.12 1.26 1.25 1.07 1.04 1.19 1.17 0.99 0.81 0.68 0.60 0.59 0.54 0.46 0.39 0.33 0.31 0.30 0.30 0.31 0.32 0.32 0.31", "r²SCAN, half a hole": "0.00 0.00 0.00 0.00 0.00 0.00 0.00 0.01 0.02 0.06 0.15 0.26 0.35 0.51 0.67 0.61 0.53 0.58 0.66 0.74 0.78 0.82 0.99 1.26 1.40 1.48 1.47 1.20 1.03 0.94 0.84 0.73 0.57 0.47 0.41 0.38 0.37 0.37 0.39 0.39 0.38", "LAK, whole hole": "0.00 0.00 0.00 0.00 0.00 0.00 0.00 0.00 0.01 0.06 0.17 0.33 0.45 0.49 0.53 0.60 0.66 0.87 1.14 1.26 1.24 1.05 0.96 1.11 1.12 0.97 0.82 0.70 0.61 0.58 0.54 0.47 0.41 0.35 0.31 0.30 0.30 0.30 0.31 0.32 0.31"}, "peaks_in_eV_(and_Mb)": {"r²SCAN, whole hole": "537.7 (1.28), 539.7 (1.21)", "r²SCAN, half a hole": "535.1 (0.67), 540.7 (1.51)", "LAK, whole hole": "537.7 (1.27), 539.7 (1.15)"}, "edge_eV": {"r²SCAN, whole hole": 533.24, "r²SCAN, half a hole": 533.47, "LAK, whole hole": 533.24}, "mean_energy_eV": {"r²SCAN, whole hole": 539.56, "r²SCAN, half a hole": 540.34, "LAK, whole hole": 539.58}}, "change_from_the_perfect_film_eV": {"edge": {"r²SCAN, whole hole": 1.29, "r²SCAN, half a hole": 1.3, "LAK, whole hole": 1.4}, "mean energy": {"r²SCAN, whole hole": 0.74, "r²SCAN, half a hole": 1.07, "LAK, whole hole": 0.8}}, "run_times": ["r²SCAN ground state, with core levels and field gradients, in VASP, 2 runs (168 to 169 atoms): 723 to 863 s each on 16 vCPUs (AMD EPYC).", "r²SCAN single point with a core hole, and its absorption at that density, in VASP, 2 runs (168 to 169 atoms): 2,193 to 2,867 s each on 16 vCPUs (AMD EPYC).", "r²SCAN single point with half a core hole, and its absorption at that density, in VASP, 2 runs (168 to 169 atoms): 2,687 to 3,975 s each on 16 vCPUs (AMD EPYC, Intel Xeon).", "LAK single point with a core hole, and its absorption at that density, in VASP, 2 runs (168 to 169 atoms): 1,778 to 2,348 s each on 16 vCPUs (Intel Xeon).", "LAK ground state, with core levels and field gradients, in VASP, 2 runs (168 to 169 atoms): 715 to 1,425 s each on 16 vCPUs (Intel Xeon)."]}